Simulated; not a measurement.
{"material": "amorphous SiO₂/largely crystalline HfO₂ with an oxide layer of 50% Ba and 50% Li", "family": "dipole layers between amorphous silica and largely crystalline hafnia", "design": {"dopant": "Li", "codopant": "Ba", "share": 50}, "added_cations_1e14_per_cm2": {"Ba": 3.63, "Li": 3.63}, "method": "Learned potentials made this structure. NEP89 quenched the two films, and PET-MAD relaxed them, and then, with every mass set to 25 u, melted the middle of the stack at 5000 K, held it at 3200 K for 4.5 ps, cooled it to 1400 K in 9 ps and then to 100 K, and relaxed it. r²SCAN at 500 eV (PAW, Γ point, dipole correction) then relaxed it for up to 12 steps, towards 0.12 eV/Å. Atoms tagged 0 stayed where the potentials put them, and those tagged 2 moved as one body. The undoped stacks' and crystalline oxides' values were calculated beforehand in the DFT code, with the same PAW files. A threshold shift is the vacuum step of a blank, which is the same stack with a layer of HfO₂, less this stack's.", "check_against_measurements": "This method missed its check: for six elements, differences between mean shifts were 0.32 V off, where 0.25 was allowed and predicting no change gives 0.44. That supports a large change's direction, and not its size. The other quantities are unchecked. No measured shift was compared for Ba. No measured shift was compared for Li.", "limits": "There is no silicon channel, gate metal or fixed charge, and the layer was put at the interface by hand. The potentials have no explicit long-range electrostatics. PET-MAD's energies favour large dipoles more than r²SCAN's do, so it probably exaggerates differences between layers. The slab's free faces can set its gap. The melt's height is fixed by an assumed volume for each oxide, which the added thickness mostly repeats.", "note": "This is one small glass. Its step scatters from glass to glass by 0.6 to 1.2 V, depending on the layer, so only the mean of many is a prediction. A state's shares are as the DFT code divides it among the atoms, and another division would give other shares.", "zero_of_the_shifts": "The blank only adds HfO₂ to HfO₂, which should shift nothing, yet its vacuum step lies 0.26 ± 0.05 V from that of the stack with no layer, for an unknown cause. So the zero of these shifts is unsure by about that much, and those from the blank were mostly more negative than the measured ones.", "threshold_shift_of_all_cells_V": {"mean": -1.158, "standard_error": 0.077, "cells": 126, "mean_from_the_stack_with_no_layer": -0.893}, "r2SCAN": {"vacuum_step_hafnia_less_silica_eV": -0.275, "slab_gap_eV": 4.099, "highest_filled_state_shares": {"Si": 0.0, "O": 0.93, "Hf": 0.05, "Li": 0.01, "Ba": 0.0}, "lowest_empty_state_shares": {"Si": 0.18, "O": 0.7, "Hf": 0.03, "Li": 0.01, "Ba": 0.09}, "threshold_shift_V": -2.127, "largest_force_left_eV_per_angstrom": 0.577, "dopants": {"Ba": {"effective_coordination_number": 5.42, "oxygen_bond_angstrom": 2.741, "share_of_its_oxygens_on_Si": 0.85, "share_of_its_oxygens_on_Hf": 0.4}, "Li": {"effective_coordination_number": 3.35, "oxygen_bond_angstrom": 1.924, "share_of_its_oxygens_on_Si": 0.31, "share_of_its_oxygens_on_Hf": 0.85}}, "Si_O_Si_bridges": 39, "oxygens_on_one_Si": 18, "O_O_bonds": 0}, "structure_from_the_learned_potentials": {"cell_angstrom": [10.5, 10.5, 29.0], "elements": "Si O O O O O Si Si Si O O Si O O O O Si O Si O O Si Si O O O Si O O Si O O Si Si O Si O Si O O Si Si Si O O O O O Si O O O O O O O O O Si O O O Si O Si O Si O O O Si O Hf Hf Hf O O O O O O O O O O O O Hf Hf Hf O O Hf Hf Hf O Hf Hf O Hf Hf O O O O O Hf O O O Hf Hf O Hf O O O Hf O Hf O O O O O O O O Hf O O O O O O Hf Hf Hf O Hf O O O O O Li Li Ba O Li O O Ba O O Ba Li Ba", "tags": "11100010111010010101100000010100011110001100100101010010101101101001010122221122211221111112112221212121112211112111221221111222221221212221112211111111111111", "positions_angstrom": [[7.692, 9.313, 11.867], [9.148, 5.292, 10.054], [4.817, 9.563, 10.324], [1.648, 9.165, 5.85], [3.771, 7.743, 5.472], [7.476, 1.032, 6.113], [5.387, 1.693, 16.275], [8.667, 5.42, 8.527], [4.685, 9.366, 16.277], [0.637, 8.904, 12.22], [5.813, 4.122, 11.151], [5.131, 8.196, 6.259], [2.323, 1.616, 14.886], [7.151, 5.95, 8.407], [3.136, 3.356, 7.416], [8.863, 10.348, 12.332], [9.757, 3.975, 6.504], [5.268, 9.283, 17.799], [4.71, 3.02, 7.388], [5.34, 0.194, 15.559], [2.056, 4.295, 9.608], [0.182, 9.459, 6.466], [2.316, 7.725, 6.169], [6.136, 0.165, 8.136], [9.752, 8.157, 6.129], [8.655, 4.036, 7.693], [6.038, 0.501, 6.576], [0.248, 10.474, 15.427], [9.465, 2.635, 5.699], [2.514, 4.021, 11.186], [4.958, 1.707, 6.45], [1.26, 6.576, 5.75], [10.224, 6.617, 6.314], [4.298, 8.257, 11.181], [5.084, 2.724, 15.088], [5.118, 2.776, 10.512], [6.692, 1.757, 17.144], [5.891, 5.716, 7.418], [1.317, 1.88, 8.717], [0.708, 3.971, 7.221], [6.067, 10.47, 9.777], [5.115, 5.471, 11.847], [0.189, 0.71, 8.876], [9.818, 6.382, 7.886], [5.391, 6.994, 11.241], [0.458, 9.828, 8.042], [9.933, 0.17, 5.751], [5.884, 1.353, 10.748], [9.016, 1.282, 6.467], [3.595, 2.719, 11.153], [6.062, 6.858, 6.244], [0.073, 0.335, 10.43], [9.345, 1.273, 8.087], [4.539, 5.926, 8.309], [3.24, 7.618, 10.075], [2.402, 7.455, 7.779], [6.332, 9.57, 12.755], [9.585, 5.311, 5.576], [0.777, 1.351, 14.598], [3.511, 5.231, 11.682], [4.741, 8.423, 7.83], [3.743, 8.54, 12.624], [9.953, 10.227, 16.894], [5.104, 2.772, 8.932], [10.461, 10.328, 12.027], [5.697, 9.625, 5.753], [1.774, 3.389, 8.286], [1.219, 3.983, 12.067], [5.662, 4.224, 6.818], [5.711, 5.663, 13.331], [3.788, 7.325, 8.586], [7.418, 9.756, 10.281], [4.454, 4.469, 23.088], [7.954, 9.722, 23.106], [6.203, 1.805, 21.991], [7.954, 0.69, 21.714], [4.535, 6.707, 17.955], [6.121, 1.886, 19.813], [6.205, 8.427, 23.475], [4.454, 3.216, 21.503], [7.957, 8.471, 21.52], [7.835, 3.908, 18.343], [1.577, 7.237, 17.535], [6.201, 5.617, 23.52], [6.2, 0.371, 23.527], [7.033, 5.435, 15.956], [6.232, 7.634, 19.961], [2.837, 5.622, 17.936], [8.058, 1.901, 18.649], [4.407, 8.179, 19.323], [2.698, 7.076, 19.849], [4.454, 0.689, 21.706], [1.011, 3.138, 19.378], [4.56, 3.188, 19.346], [4.453, 9.724, 23.103], [0.953, 0.69, 21.706], [0.953, 4.471, 23.093], [6.235, 7.726, 13.656], [4.456, 8.469, 21.519], [6.331, 5.261, 17.887], [7.952, 4.469, 23.091], [1.304, 2.279, 17.531], [2.703, 0.373, 23.524], [0.408, 4.662, 18.24], [9.22, 1.096, 17.203], [2.685, 1.804, 19.748], [2.705, 7.059, 22.0], [9.7, 3.177, 23.466], [0.669, 10.017, 18.029], [10.387, 2.699, 14.866], [8.0, 8.428, 19.321], [1.143, 8.289, 19.159], [9.706, 8.43, 23.476], [8.502, 6.812, 16.186], [2.758, 4.335, 19.45], [0.604, 0.983, 12.981], [7.954, 5.945, 21.708], [9.703, 1.808, 21.995], [2.852, 9.579, 19.242], [9.705, 7.06, 22.001], [2.705, 5.618, 23.521], [7.938, 7.757, 12.098], [9.244, 8.756, 16.974], [9.806, 7.628, 19.803], [4.928, 8.176, 15.199], [2.705, 3.178, 23.458], [0.949, 3.217, 21.509], [9.704, 0.373, 23.528], [2.704, 1.806, 21.989], [7.953, 3.218, 21.506], [7.777, 7.865, 14.754], [9.703, 5.618, 23.521], [0.955, 5.942, 21.707], [2.245, 4.777, 16.124], [0.954, 8.468, 21.519], [0.445, 4.066, 16.343], [0.953, 9.724, 23.102], [6.204, 7.06, 21.999], [6.202, 3.175, 23.46], [2.484, 0.625, 17.933], [7.723, 10.306, 19.057], [3.089, 9.699, 16.423], [4.455, 5.942, 21.702], [2.704, 8.43, 23.473], [9.782, 2.118, 19.835], [5.832, 4.454, 14.907], [7.637, 4.474, 20.18], [9.378, 4.04, 12.589], [4.198, 1.631, 17.471], [3.292, 3.123, 15.791], [9.989, 5.634, 15.504], [5.802, 4.688, 19.752], [1.751, 8.029, 14.888], [7.656, 6.878, 18.015], [4.572, 4.219, 17.518], [4.152, 0.712, 13.247], [5.952, 0.361, 18.588], [0.399, 7.235, 10.33]]}, "structure_after_r2SCAN": {"cell_angstrom": [10.5, 10.5, 29.0], "elements": "Si O O O O O Si Si Si O O Si O O O O Si O Si O O Si Si O O O Si O O Si O O Si Si O Si O Si O O Si Si Si O O O O O Si O O O O O O O O O Si O O O Si O Si O Si O O O Si O Hf Hf Hf O O O O O O O O O O O O Hf Hf Hf O O Hf Hf Hf O Hf Hf O Hf Hf O O O O O Hf O O O Hf Hf O Hf O O O Hf O Hf O O O O O O O O Hf O O O O O O Hf Hf Hf O Hf O O O O O Li Li Ba O Li O O Ba O O Ba Li Ba", "tags": "11100010111010010101100000010100011110001100100101010010101101101001010122221122211221111112112221212121112211112111221221111222221221212221112211111111111111", "positions_angstrom": [[8.071, 9.451, 11.672], [9.094, 5.238, 10.04], [5.173, 9.367, 10.309], [1.648, 9.165, 5.85], [3.771, 7.743, 5.472], [7.476, 1.032, 6.113], [6.443, 1.373, 15.901], [8.667, 5.42, 8.527], [5.76, 9.046, 15.868], [0.921, 8.825, 12.143], [5.892, 3.994, 11.086], [5.131, 8.196, 6.259], [2.898, 1.963, 14.476], [7.151, 5.95, 8.407], [3.136, 3.356, 7.416], [9.208, 10.372, 12.382], [9.757, 3.975, 6.504], [6.258, 8.923, 17.414], [4.71, 3.02, 7.388], [6.453, -0.126, 15.21], [2.088, 4.288, 9.623], [0.182, 9.459, 6.466], [2.316, 7.725, 6.169], [6.136, 0.165, 8.136], [9.752, 8.157, 6.129], [8.655, 4.036, 7.693], [6.038, 0.501, 6.576], [1.409, 10.276, 15.031], [9.465, 2.635, 5.699], [2.57, 4.063, 11.215], [4.958, 1.707, 6.45], [1.26, 6.576, 5.75], [10.224, 6.617, 6.314], [4.556, 8.128, 11.162], [6.004, 2.354, 14.701], [5.078, 2.719, 10.499], [7.77, 1.548, 16.722], [5.891, 5.716, 7.418], [1.317, 1.88, 8.717], [0.708, 3.971, 7.221], [6.205, 10.483, 9.755], [5.31, 5.33, 11.83], [0.189, 0.71, 8.876], [9.818, 6.382, 7.886], [5.661, 6.864, 11.248], [0.458, 9.828, 8.042], [9.933, 0.17, 5.751], [5.793, 1.28, 10.741], [9.016, 1.282, 6.467], [3.576, 2.717, 11.151], [6.062, 6.858, 6.244], [0.184, 0.282, 10.396], [9.345, 1.273, 8.087], [4.539, 5.926, 8.309], [3.416, 7.561, 10.121], [2.402, 7.455, 7.779], [6.766, 9.338, 12.629], [9.585, 5.311, 5.576], [1.457, 1.261, 14.297], [3.686, 5.206, 11.726], [4.741, 8.423, 7.83], [4.008, 8.47, 12.583], [11.05, 9.78, 16.374], [5.104, 2.772, 8.932], [10.797, 10.261, 11.962], [5.697, 9.625, 5.753], [1.774, 3.389, 8.286], [1.287, 4.218, 12.108], [5.662, 4.224, 6.818], [6.113, 5.456, 13.217], [3.788, 7.325, 8.586], [7.703, 10.127, 10.218], [5.586, 3.951, 22.653], [9.086, 9.204, 22.671], [7.336, 1.287, 21.556], [9.086, 0.172, 21.279], [5.677, 6.304, 17.536], [7.272, 1.408, 19.37], [7.337, 7.909, 23.04], [5.587, 2.698, 21.068], [9.089, 7.953, 21.086], [9.068, 3.516, 17.995], [2.709, 6.816, 17.143], [7.334, 5.098, 23.086], [7.332, -0.148, 23.092], [8.169, 4.873, 15.531], [7.338, 7.072, 19.51], [3.988, 5.223, 17.546], [9.159, 1.477, 18.229], [5.517, 7.737, 18.911], [3.83, 6.6, 19.417], [5.586, 0.171, 21.271], [2.135, 2.682, 18.96], [5.705, 2.741, 18.899], [5.585, 9.205, 22.668], [2.085, 0.172, 21.272], [2.086, 3.952, 22.658], [7.076, 7.349, 13.163], [5.588, 7.951, 21.084], [7.546, 4.837, 17.513], [9.084, 3.951, 22.656], [2.371, 1.806, 17.132], [3.836, -0.145, 23.089], [1.59, 4.227, 17.804], [10.187, 0.525, 16.777], [3.771, 1.322, 19.339], [3.837, 6.541, 21.565], [10.832, 2.659, 23.032], [1.712, 9.49, 17.539], [10.912, 2.382, 14.826], [9.069, 7.94, 18.949], [2.247, 7.826, 18.76], [10.839, 7.911, 23.042], [9.547, 6.415, 15.609], [3.922, 3.846, 18.995], [1.116, 0.954, 12.728], [9.086, 5.426, 21.273], [10.835, 1.29, 21.56], [3.91, 9.115, 18.827], [10.837, 6.542, 21.566], [3.838, 5.1, 23.086], [8.422, 7.894, 11.535], [10.464, 8.307, 16.01], [10.901, 7.155, 19.334], [6.117, 7.815, 14.888], [3.837, 2.66, 23.024], [2.081, 2.699, 21.074], [10.837, -0.146, 23.093], [3.836, 1.288, 21.554], [9.085, 2.699, 21.071], [8.785, 6.909, 13.903], [10.836, 5.1, 23.086], [2.087, 5.424, 21.272], [3.423, 4.479, 15.716], [2.086, 7.95, 21.084], [1.643, 3.661, 15.928], [2.086, 9.206, 22.667], [7.336, 6.542, 21.564], [7.334, 2.657, 23.025], [3.553, 0.173, 17.554], [8.793, 9.788, 18.609], [4.159, 9.43, 15.901], [5.587, 5.424, 21.268], [3.836, 7.912, 23.038], [10.91, 1.625, 19.383], [6.462, 4.229, 14.862], [8.777, 3.978, 19.804], [9.531, 3.774, 13.148], [5.27, 1.241, 17.109], [4.321, 2.878, 15.377], [11.085, 5.249, 15.151], [6.962, 4.206, 19.328], [2.507, 7.588, 14.554], [8.755, 6.572, 17.445], [5.781, 3.83, 17.063], [4.677, 0.448, 13.188], [7.056, -0.088, 18.181], [0.344, 6.924, 10.567]]}, "run_times": ["melt and quench of 2 cells with the learned potential PET-MAD, 64 runs (158 atoms): 1,966 to 4,964 s each on 4 vCPUs (AMD EPYC, Intel Xeon).", "r²SCAN relaxation, 126 runs (158 atoms): 101 to 1,729 s each on 16 vCPUs (AMD EPYC, Intel Xeon).", "HSE06 single point, 4 runs (158 atoms): 410 to 620 s each on 16 vCPUs (AMD EPYC)."]}